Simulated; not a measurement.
{"formula": "Cs2KSc3F12", "space_group": "R-3m", "property": "spin–orbit splittings at the band edges", "method": {"name": "r²SCAN with spin–orbit coupling", "program": "dft", "known_error": "In our tests on 11 semiconductors with no atom heavier than tellurium, r²SCAN's split-off energies were typically 5% under the measured ones (in Carrier and Wei, arXiv:cond-mat/0403409), while its gaps are usually too narrow, and its spin splittings have had only one test against measurement (Sakano et al., arXiv:1205.3005)."}, "notes": ["The bands, and so the gap, were made self-consistent with spin–orbit coupling, with no atom moved.", "The crystal has an inversion, which with time reversal keeps every level twofold, so no band's spins are split.", "Coordinates of k are in the reciprocal axes of the conventional cell.", "The remaining notes are on the crystal's structure and ground state.", "The gap of a halide in r²SCAN is typically 25 to 35% too narrow, by our tests."], "values": {"r²SCAN_gap_without_the_coupling_eV": 7.04, "r²SCAN_gap_with_the_coupling_eV": 7.03, "valence_top_at": "zone-boundary point k = (0, 0.5, 1)", "conduction_bottom_at": "Γ", "valence_spin_splitting_meV": 0, "valence_spin_splitting_coefficient_α_eV_Å": 0, "conduction_spin_splitting_meV": 0, "conduction_spin_splitting_coefficient_α_eV_Å": 0}, "structure": {"cell": {"a": 7.818, "c": 18.82}, "sites": [["Cs", "6c", 0, 0, 0.3803], ["K", "3a", 0, 0, 0], ["Sc", "9d", 0.5, 0, 0.5], ["F", "18h", 0.125, 0.875, 0.1578], ["F", "18h", 0.1549, 0.8451, 0.7294]], "relaxed_in": "r²SCAN", "starting_structure": "a calculated one from the Alexandria database"}, "ground_state": {"method": "r²SCAN", "program": "dft", "energy_above_hull_meV_per_atom": 17, "magnetic_order": "none"}, "notes_on_the_results": {"notes": ["Without the coupling, neither edge is a threefold level that lies clear of the other bands, so no split-off energy is given."]}, "run_times": {"this_property": ["r²SCAN+SOC single point with band energies (18 atoms, 3×3×3 k-mesh, with a search for the band edges over many further k-points): 5 s on 16 vCPUs (AMD EPYC)."]}}